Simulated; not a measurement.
{"formula": "C2H10Cl2N2Pt", "space_group": "P4/mnc", "property": "orbital make-up of the electronic states", "method": {"name": "r²SCAN+rVV10, with Löwdin's projections of the states", "program": "our DFT code", "known_error": "In our tests on 61 crystals, our DFT code and VASP agreed within 0.05 eV on a centre and 1 point on a share nine times in ten, but another choice of orbitals often changes a share by 10 to 60% of itself, and typically moves a centre by 0.1 eV, or by 0.3 for an early metal's d and 0.7 for a metal's p."}, "notes": ["Our DFT code projects the states on free atoms' orbitals, made orthogonal by Löwdin's method, and our own script averages over energy, so counts and shares are approximate.", "A shell's centre is the mean energy of the middle 80% of its filled states, over all its element's atoms, and its marks are the means around their 10% and 90% points. Its count includes its share of the bonds, so a formally empty shell has one too.", "Energies are from the valence-band top, and states are counted down to −12 eV. A shell may have gaps between its marks, so its centre is a mean and needn't be a level. Weight in a distant band can pull a mark far out, and the centre too.", "The shares of the highest filled and the lowest empty state are means over any states that are degenerate with them. Those within 0.3 eV can differ, since a flatter band nearby can outweigh that state.", "The rest of the states lies in shells that aren't named, such as most elements' outer s, or in no orbital, as between the atoms. Most metals' empty p shells aren't projected on, so their neighbours' counts and shares take in part of that weight.", "These states are calculated without spin–orbit coupling, which would split Pt 5d."], "caution": "Some of these results are doubtful; see the notes after them.", "structure": {"cell": {"a": 10.242, "c": 6.331}, "sites": [["N", "8h", 0.1059, 0.1722, 0], ["H", "8h", 0.1197, 0.3777, 0], ["H", "16i", 0.016, 0.6865, 0.1411], ["H", "16i", 0.165, 0.1673, 0.1298], ["Pt", "2a", 0, 0, 0], ["Pt", "2b", 0, 0, 0.5], ["C", "8h", 0.0437, 0.3027, 0], ["Cl", "8h", 0.2991, 0.6054, 0]], "relaxed_in": "r²SCAN+rVV10", "starting_structure": "a measured one from the Crystallography Open Database"}, "values": {"filled_shells": {"N 2p": {"electrons_per_atom": 3.8, "centre_eV": -8.0, "lower_mark_eV": -10.2, "upper_mark_eV": -4.4}, "H 1s": {"electrons_per_atom": 0.5, "centre_eV": -7.33, "lower_mark_eV": -10.1, "upper_mark_eV": -5.0}, "Pt 5d": {"electrons_per_atom": 8.6, "centre_eV": -3.12, "lower_mark_eV": -6.6, "upper_mark_eV": -1.5}, "C 2p": {"electrons_per_atom": 3.1, "centre_eV": -7.16, "lower_mark_eV": -9.4, "upper_mark_eV": -5.2}, "Cl 3p": {"electrons_per_atom": 5.5, "centre_eV": -4.31, "lower_mark_eV": -6.4, "upper_mark_eV": -2.5}}, "shares_within_0.3_eV_of_the_valence_band_top_percent": {"Pt 5d": 80, "Cl 3p": 6, "N 2p": 4, "the rest": 10}, "shares_within_0.3_eV_of_the_conduction_band_bottom_percent": {"Pt 5d": 47, "Cl 3p": 43, "H 1s": 1, "the rest": 8}, "shares_of_the_highest_filled_state_percent": {"Pt 5d": 80, "Cl 3p": 7, "N 2p": 4, "the rest": 8}, "shares_of_the_lowest_empty_state_percent": {"Pt 5d": 48, "Cl 3p": 39, "H 1s": 2, "the rest": 11}}, "ground_state": {"method": "r²SCAN+rVV10", "program": "our DFT code", "energy_above_hull_meV_per_atom": 146, "magnetic_order": "none"}, "notes_on_the_results": {"notes": ["What a shell has below the lowest energy that is counted, as in the 2s bands of N, O and F, is left out, so its count can be short. That limit may run through a band here, so the marks and centres of N 2p and H 1s may depend on it.", "The remaining notes are on the crystal's structure and ground state.", "In our tests on crystals of molecules, so narrow a gap in r²SCAN+rVV10 was typically 25 to 40% narrower than HSE06's."]}, "run_times": {"this_property": ["Our DFT code, r²SCAN+rVV10 single point with density of states (68 atoms, 45 k-points, 324-point k-mesh for the density of states): 1.7 min on 16 vCPUs (Intel Xeon)."]}}